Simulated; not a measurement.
{"property": "adsorption energy", "adsorbate": "Hacac", "adsorbate_name": "acetylacetone (enol)", "adsorbate_formula": "C5H8O2", "surface": "W(110), with half a layer of O in threefold hollows (2×1)", "series": ["Adsorption of the β-diketones on W(110), with half a layer of O in threefold hollows (2×1), changing the end groups", "Adsorption of Hacac on metals with adsorbed O, changing the metal, with its usual cover of O"], "definition": "The energy of the slab with one adsorbate, less those of the relaxed clean slab and the free adsorbate, so that a negative one means binding. It has no zero-point, thermal or spin–orbit term.", "method": "Plane-wave PAW DFT, with a dipole correction and Gaussian smearing of 0.2 eV, extrapolated to none. r²SCAN+rVV10 relaxed the slabs at a cutoff of 570 eV with a Γ-centred 3×3 mesh. rev-vdW-DF2 and vdW-DF2 each relaxed the lowest structure and its references again, with no search of its own (so a looser form may be lower in it) and with the slab scaled to its own lattice, at 510 eV (570 for vdW-DF2). The free adsorbate is in a box, at Γ with 0.01 eV of smearing, relaxed from a conformer that the learned potential OrbMol chose. The DFT code's cutoffs are the middle of a smooth edge, and its single points have its search for lower electronic states. The slab's runs have no spin.", "slab": "The slab was cut from the bulk crystal, with 4 atomic layers. The lowest 2 are held at the bulk's places. Its cell has 64 W and 8 O, and one adsorbate on one side, which is 0.88 per nm².", "search": "The learned potential PET-MAD with D3 and another learned potential proposed poses from 240 starts and 48 further moves. DFT took a few steps in 10 trials, and went on to relax 5. The search was for the whole molecule, and didn't look for its reactions, whose products may lie much lower. Starts were put in contact, so a barrier may lie between the gas and a structure here.", "known_errors": "This sort of face wasn't checked against measurements. On others r²SCAN+rVV10 mostly bound small adsorbates too strongly, with mean errors of 23% for atoms, radicals and CO on bare metals, 31% for other molecules there and 41% on bare conducting compounds. Against the RPA on its own structures, on Cu, Ru, Mo and TiN, r²SCAN+rVV10 bound molecules more strongly by 0.42 eV on average (44%, in 38 cases), and atoms and radicals by 0.45 eV (12%, in 17). rev-vdW-DF2 did so by 21% and 13%. In 70 random cases, two searches that were at least as thorough as this one differed by over 0.05 eV in five (by up to 1.2 eV, or about 50%), and in a sixth only one of them found a minimum with the molecule whole. So a lower structure is missed in a few per cent or more. In 25 cases, 1.3 to 2 times the area moved the energy by 0.02 eV on average (1%), and 0.19 at most. On ten metallic faces two more held layers moved CO's and O's energies by 0.06 eV on average (2%), and by 0.13 at most.", "adsorption_energy_eV": {"r²SCAN+rVV10": -1.18, "rev-vdW-DF2": -0.86, "vdW-DF2": -0.28}, "agreement": "The 3 functionals agree on the sign. They span 0.90 eV, or 76% of r²SCAN+rVV10's value.", "log10_of_the_desorption_rate_per_s": {"about": "Only an estimate, which takes the binding energy for the barrier. Its prefactor of 1e16 per second is assumed, and could be off by two or three powers of ten. Each 0.1 eV of error in the energy is about another, and r²SCAN+rVV10 mostly binds too strongly, so the true rate is probably higher, and may lie outside the range. A reaction may come first.", "150 °C": {"r²SCAN+rVV10": 2, "range_over_the_functionals": [2, 13]}, "300 °C": {"r²SCAN+rVV10": 6, "range_over_the_functionals": [6, 14]}}, "in_r²SCAN+rVV10": {"geometry": {"about": "A bond here is a distance within 0.4 Å of the sum of two covalent radii, or 0.3 Å with H.", "binding": "1 of its O is bonded to 3 W of the surface; 1 of its O is bonded to 1 W of the surface; 1 of its C is bonded to 1 W of the surface.", "bonds_to_the_surface": {"adsorbate O (which had bonds to 1 C) to surface W (which had 1 O among its neighbours)": {"ang": [2.09, 2.42], "bond_index_ICOBI": [0.37, 0.17]}, "adsorbate O (which had bonds to 1 C and 1 H) to surface W (which had 1 O among its neighbours)": {"ang": [2.13], "bond_index_ICOBI": [0.38]}, "adsorbate O (which had bonds to 1 C) to surface W (which had 2 O among its neighbours)": {"ang": [2.21], "bond_index_ICOBI": [0.27]}, "adsorbate C (which had bonds to 2 C and 1 O) to surface W (which had 2 O among its neighbours)": {"ang": [2.35], "bond_index_ICOBI": [0.54]}}, "height_of_its_lowest_O_over_the_outermost_O_ang": 0.29, "its_most_changed_bonds_free_and_adsorbed_ang": {"C–O": [[1.312, 1.518], [1.254, 1.383]], "C–C": [[1.376, 1.508], [1.426, 1.341], [1.486, 1.521], [1.501, 1.485]], "O–H": [[1.036, 0.974]]}, "largest_move_in_the_slab_but_for_H_ang": {"O": 0.22}, "shortest_distance_to_its_periodic_images_ang": 4.9}, "parts_of_the_energy_eV": {"straining_the_slab": 0.63, "straining_the_adsorbate": 5.61, "between_its_periodic_images_without_the_slab": 0.03, "joining_the_two_in_those_shapes": -7.45}, "rVV10's_term_within_the_whole_eV": -0.73, "bader_charges_e": {"net_on_the_adsorbate's_atoms": -0.94, "at_its_closest_bonds_before_and_after": {"adsorbate O (which had bonds to 1 C and 1 H)": [-1.2, -1.11], "adsorbate C (which had bonds to 2 C and 1 O)": [0.68, 0.13], "surface W (which had 2 O among its neighbours)": [0.64, 0.81], "adsorbate O (which had bonds to 1 C)": [-1.2, -1.24]}}, "dipole_of_the_free_adsorbate_debye": 3.12, "work_function_clean_and_covered_eV": [5.13, 4.21], "d_band_centre_of_the_clean_site_from_the_fermi_level_eV": {"W": -0.18}, "other_relaxed_structures": [{"binding": "1 of its O is bonded to 2 W of the surface. It donates 1 hydrogen bond.", "closest_bonds": ["adsorbate O (which had bonds to 1 C) to surface W (which had 1 O among its neighbours), 2.26 Å", "adsorbate O (which had bonds to 1 C) to surface W (which had 2 O among its neighbours), 2.28 Å"], "energy_from_the_same_zero_eV": -1.16}, {"binding": "1 of its O is bonded to 2 W of the surface.", "closest_bonds": ["adsorbate O (which had bonds to 1 C) to surface W (which had 1 O among its neighbours), 2.20 Å", "adsorbate O (which had bonds to 1 C) to surface W (which had 2 O among its neighbours), 2.41 Å"], "energy_from_the_same_zero_eV": -1.1}, {"binding": "1 of its O is bonded to 1 W of the surface.", "closest_bonds": ["adsorbate O (which had bonds to 1 C) to surface W (which had 1 O among its neighbours), 2.18 Å"], "energy_from_the_same_zero_eV": -1.09}, {"binding": "No atom of it is within bonding distance of the surface, and it has no ordinary hydrogen bond.", "energy_from_the_same_zero_eV": -0.79}], "structure": {"about": "In Å, from the slab's nearest atom, with z along the outward normal.", "cell_ang": [[10.951, 0.0, 0.0], [-3.65, 10.325, 0.0], [0.0, 0.0, 29.0]], "adsorbate": ["C -3.54 3.07 2.51", "C -3.56 1.92 1.57", "O -3.73 2.35 0.27", "C -3.45 0.63 1.92", "C -3.41 -0.70 1.20", "C -3.92 -1.73 2.20", "O -1.94 -1.03 1.04", "H -4.47 3.64 2.41", "H -2.72 3.74 2.25", "H -3.43 2.74 3.54", "H -3.35 0.52 3.00", "H -3.69 -2.74 1.90", "H -3.45 -1.55 3.18", "H -5.00 -1.64 2.31", "H -1.36 -0.40 1.49"], "nearest_atoms_of_the_slab": ["O 0.00 0.00 0.00", "W -2.48 1.60 -1.24", "W -1.59 -0.92 -1.06", "W -5.19 1.56 -1.18", "O -4.83 -2.78 -0.02", "W -4.21 -1.00 -0.98", "W -3.48 4.28 -1.19", "O -5.76 -0.07 0.01", "O -1.04 2.48 -0.04", "O -1.99 5.08 0.00", "O -6.57 2.53 -0.04", "O -3.87 -5.25 -0.04", "W -3.35 -3.60 -1.17", "O 0.70 -2.67 -0.04", "W -6.11 4.17 -1.20", "W -0.71 -3.55 -1.23", "W -4.27 2.88 -3.41", "W 0.34 1.58 -1.22", "W 1.26 -1.02 -1.20", "W -0.61 4.14 -1.18"]}}, "as_the_other_functionals_relaxed_it": {"rev-vdW-DF2": {"lattice_longer_by_percent": 0.3, "bond_from_its_O_to_W_ang": 2.1}, "vdW-DF2": {"lattice_longer_by_percent": 2.7, "binding": "1 of its O is bonded to 2 W of the surface; 1 of its O is bonded to 1 W of the surface; 1 of its C is bonded to 1 W of the surface.", "bond_from_its_O_to_W_ang": 2.15}}, "orbital_levels_from_the_vacuum_eV": {"about": "An empty level within 1.2 eV of the vacuum is left out.", "r²SCAN+rVV10": {"free_adsorbate": {"highest_filled": -6.14, "lowest_empty": -2.11}}}, "runs_below": "They are those on the slab with its adsorbate, and any that ran out of memory. The references' had like inputs, and are left out with their warnings. The first steps were stopped after six on purpose, which the DFT code can call a failure.", "run_times": ["relaxations with a learned potential, and not DFT (87 atoms): 51 s on one shared H100.", "search for poses with the learned potential PET-MAD-S 1.6.0 and D3 (87 atoms): 720 s on 16 vCPUs (Intel Xeon).", "r²SCAN+rVV10 first steps from several poses in the DFT code, 3 runs (87 atoms): 1,356 to 2,695 s each on 8 vCPUs (AMD EPYC).", "r²SCAN+rVV10 relaxation, 5 runs (87 atoms): 589 to 3,467 s each on 8 vCPUs (AMD EPYC).", "r²SCAN+rVV10 single point, 5 runs (87 atoms): 228 to 461 s each on 16 vCPUs (AMD EPYC, Intel Xeon).", "run in the DFT code that needed more memory, 2 runs: 442 to 581 s each on 8 vCPUs (AMD EPYC, Intel Xeon).", "rev-vdW-DF2 relaxation (87 atoms): 396 s on 8 vCPUs (AMD EPYC).", "rev-vdW-DF2 single point (87 atoms): 129 s on 16 vCPUs (AMD EPYC).", "vdW-DF2 relaxation (87 atoms): 395 s on 16 vCPUs (AMD EPYC).", "vdW-DF2 single point (87 atoms): 114 s on 16 vCPUs (AMD EPYC)."]}